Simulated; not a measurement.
{"formula": "NaBeVO4", "space_group": "I-4", "property": "electric field gradients and quadrupole couplings", "method": {"name": "r²SCAN", "program": "dft", "known_error": "In our tests on 74 crystals, 83 quadrupole couplings of various elements lay typically 10% from the measured ones, and within 25% four times in five, though small ones can be far off."}, "notes": ["The gradients are for atoms at rest. Vzz is the tensor's principal value of largest size. A coupling is the size of eQVzz/h, for the isotope's tabulated quadrupole moment Q (Stone, IAEA, INDC(NDS)-0833, 2021).", "The remaining notes are on the crystal's structure and ground state.", "In a chromate or an alkali metal's vanadate, the gap in r²SCAN can be too wide, as four were by 15 to 23% in our tests."], "values": {"sites": {"Na": {"Vzz_1e21_V_per_m2": 1.02, "asymmetry": 0.0, "Vzz_axis": "along c", "isotope": "23Na", "quadrupole_coupling_size_MHz": 2.55, "highest_NQR_line_MHz": 1.28}, "Be": {"Vzz_1e21_V_per_m2": 0.02, "asymmetry": 0.0, "isotope": "9Be", "quadrupole_coupling_size_MHz": 0.025, "highest_NQR_line_MHz": 0.013}, "V": {"Vzz_1e21_V_per_m2": 0.69, "asymmetry": 0.0, "isotope": "51V", "quadrupole_coupling_size_MHz": 0.863, "highest_NQR_line_MHz": 0.185}, "O": {"Vzz_1e21_V_per_m2": 2.81, "asymmetry": 0.26, "isotope": "17O", "quadrupole_coupling_size_MHz": 1.74, "highest_NQR_line_MHz": 0.514}}}, "structure": {"cell": {"a": 4.905, "c": 7.45}, "sites": [["Na", "2a", 0, 0, 0], ["Be", "2c", 0, 0.5, 0.25], ["V", "2b", 0, 0, 0.5], ["O", "8g", 0.1291, 0.2585, 0.3719]], "relaxed_in": "r²SCAN", "starting_structure": "a calculated one from the Alexandria database"}, "ground_state": {"method": "r²SCAN", "program": "dft", "energy_above_hull_meV_per_atom": 15, "magnetic_order": "none"}, "run_times": {"this_property": ["r²SCAN single point with electric field gradients (7 atoms, 432 k-points): 15 s on 4 vCPUs (Intel Xeon)."]}}